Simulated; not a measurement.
{"formula": "CdP4", "space_group": "P2_1/c", "property": "relaxed structure and ground state", "method": {"name": "PBE0", "program": "dft", "in_general": "The crystal is relaxed with density functional theory in a plane-wave PAW code, using PBE0, a hybrid functional with a quarter of exact exchange, with spin. DFT starts from a learned potential's guess (PET-MAD or PET-OMat) where that lies near the starting structure, and from the starting structure too where the guess goes far. A few collinear magnetic orders are tried wherever a moment survives, and the relaxation keeps the starting symmetry unless such an order lowers it. All this is at 0 K, for perfectly ordered crystals, without zero-point energy, spin–orbit coupling, a Hubbard U or long-range dispersion forces. Here r²SCAN relaxes each crystal first and searches its magnetic orders. PBE0 then relaxes it again on a coarser k-mesh, and its energy is corrected to the usual mesh by the change that r²SCAN shows between the two. In HSE06, where we tested it, that leaves an error of about 2 meV per atom in an insulator, and up to 20 in a metal. Where both functionals give a crystal no moments and a gap of over 0.15 eV, and r²SCAN shows that the coarser mesh displaces its structure, that is corrected in the same way.", "caveats": ["Here k is in the reciprocal axes of the conventional cell. PBE0 is meant for wide gaps. In our tests, those that it put under 5 eV were 0.5 eV too wide on average, though ZnO's and AgCl's were a little too narrow."]}, "structure": {"cell": {"a": 5.29, "b": 5.166, "c": 7.64, "beta": 99.01}, "sites": [["Cd", "2a", 0, 0, 0], ["P", "4e", 0.2636, 0.2131, 0.7518], ["P", "4e", 0.4001, 0.6007, 0.1005]], "relaxed_in": "PBE0", "starting_structure": "a measured one from the Crystallography Open Database", "before_relaxation": {"space_group": "P2_1/c", "cell": {"a": 5.27, "b": 5.19, "c": 7.66, "beta": 99.47}, "sites": [["Cd", "2a", 0, 0, 0], ["P", "4e", 0.259, 0.205, 0.75], ["P", "4e", 0.398, 0.603, 0.097]]}}, "values": {"volume_Å3_per_atom": 20.62, "density_g_per_cm3": 3.81, "formation_energy_eV_per_atom": -0.129, "band_gap_eV": 1.65, "least_direct_gap_eV": 1.85, "magnetic_order": "none"}, "measured": ["Measured at an unlisted temperature: a = 5.270 Å, b = 5.190 Å, c = 7.660 Å and β = 99.47° (Krebs et al., Zeitschrift für anorganische und allgemeine Chemie 285, 15, 1956; COD 1537549). The relaxed volume is 0.2% smaller. In the measured cell, the relaxed fractional coordinates put every atom within 0.05 Å of its measured place."], "notes_on_the_results": {"notes": ["Relaxed CdP₄: space group P2_1/c, 10 atoms in the primitive cell, 20.62 Å³ per atom, 3.81 g/cm³", "Neighbours: Cd has 6 P (2 at 2.65, 2 at 2.75 and 2 at 2.97 Å) [CdP₆ octahedron, uneven bonds, angles 86 to 94°]. P1 has 2 P at 2.18 Å (107° apart) and 2 Cd at 2.65 and 2.75 Å. P2 has 3 P (2 at 2.18 and 1 at 2.25 Å) and 1 Cd at 2.97 Å.", "Formation energy: −0.129 eV per atom, from hcp Cd (space group P6_3/mmc) and black P (space group Cmce; measured enthalpies usually start from red P or else from white P, which lies higher).", "Magnetism: no moments.", "r²SCAN had relaxed the crystal to 20.69 Å³ per atom.", "Band gap (PBE0): 1.65 eV, indirect, from Γ to a point near k = (0.12, 0, −0.21). At their nearest, the two edges' k-points lie 0.21 Å⁻¹ apart. The least direct gap is 1.85 eV, at a point near k = (0.05, 0, −0.03). On this structure r²SCAN's gap is 0.61 eV, and its least direct gap is 0.81 eV. Here k is in the reciprocal axes of the conventional cell. PBE0 is meant for wide gaps. In our tests, those that it put under 5 eV were 0.5 eV too wide on average, though ZnO's and AgCl's were a little too narrow."]}, "run_times": {"this_calculation": ["r²SCAN single point, 5 runs (10 atoms): from 4 s (48 k-points) to 26 s (48 k-points, spin-polarised) on 4 vCPUs, summing to 77 s.", "r²SCAN relaxation (10 atoms, 90 k-points, 5 steps): 10 s on 16 vCPUs (AMD EPYC).", "PBE0 relaxation (10 atoms, 48 k-points, 4 steps): 2.8 min on 16 vCPUs (AMD EPYC).", "r²SCAN single point with band energies (10 atoms, 120 k-points, bands at 198 k-points): 6 s on 16 vCPUs (AMD EPYC).", "r²SCAN single point with band energies, 2 runs (10 atoms, 120 k-points): 8 s (bands at 26 k-points) and 11 s (bands at 33 k-points) on 4 vCPUs.", "PBE0 single point (10 atoms, 72 k-points): 31 s on 16 vCPUs (AMD EPYC).", "PBE0 single point with band energies (10 atoms, 72 k-points, bands at 5 k-points): 84 s on 16 vCPUs (Intel Xeon).", "Together these used 86 vCPU-minutes."]}}